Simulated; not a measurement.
{"formula": "Y8CSe4S3", "space_group": "R-3m", "property": "electric field gradients and quadrupole couplings", "method": {"name": "r²SCAN", "program": "dft", "known_error": "In our tests on 74 crystals, 83 quadrupole couplings of various elements lay typically 10% from the measured ones, and within 25% four times in five, though small ones can be far off."}, "notes": ["The gradients are for atoms at rest. Vzz is the tensor's principal value of largest size. A coupling is the size of eQVzz/h, for the isotope's tabulated quadrupole moment Q (Stone, IAEA, INDC(NDS)-0833, 2021). A site's number counts its element's sites in the structure's order."], "caution": "Some of these results are doubtful; see the notes after them.", "structure": {"cell": {"a": 7.867, "c": 19.739}, "sites": [["Y", "6c", 0, 0, 0.2573], ["Y", "18h", 0.154, 0.846, 0.0716], ["C", "3a", 0, 0, 0], ["Se", "3b", 0, 0, 0.5], ["Se", "9d", 0.5, 0, 0.5], ["S", "9e", 0.5, 0, 0]], "relaxed_in": "r²SCAN", "starting_structure": "a calculated one from the Alexandria database"}, "values": {"sites": {"Y1": {"Vzz_1e21_V_per_m2": 0.53, "asymmetry": 0.0}, "Y2": {"Vzz_1e21_V_per_m2": -3.84, "asymmetry": 0.06}, "C": {"Vzz_1e21_V_per_m2": 0.01}, "Se1": {"Vzz_1e21_V_per_m2": 2.21, "asymmetry": 0.0}, "Se2": {"Vzz_1e21_V_per_m2": -2.92, "asymmetry": 0.8}, "S": {"Vzz_1e21_V_per_m2": -0.68, "asymmetry": 0.32, "Vzz_axis": "at 80° to its shortest bond (to Y)", "isotope": "33S", "quadrupole_coupling_size_MHz": 1.15, "highest_NQR_line_MHz": 0.583}}}, "ground_state": {"method": "r²SCAN", "program": "dft", "energy_above_hull_meV_per_atom": 0, "magnetic_order": "none"}, "notes_on_the_results": {"notes": ["By Löwdin's projections, S's p orbital along the axis of Vzz holds 1.59 electrons, and the two across it 1.56 each on average. These counts move charge from anions to cations, so they compare only between sites with like neighbours, and to about 0.03 electron. In our tests an imbalance of under 0.2 electron followed the gradient poorly.", "At Y1, Y2, C, Se1 and Se2, a coarser mesh of k-points may change the gradient by up to a quarter, or by 0.04 × 10²¹ V/m² where it is small.", "At C the asymmetry comes out as 0.00. Only Vzz is given as a value, and it shows only that the gradient is near zero, since in a metal so small a one may be mostly the k-mesh's noise.", "Where the asymmetry is near 1, Vzz's sign and axis say little."]}, "run_times": {"this_property": ["r²SCAN single point with electric field gradients, 2 runs (16 atoms): 10 s (320 k-points) and 13 s (8×8×8 k-mesh) on 16 vCPUs (AMD EPYC).", "r²SCAN single point (16 atoms, 9×9×9 k-mesh): 26 s on 16 vCPUs (AMD EPYC).", "Together these used 13 vCPU-minutes."]}}